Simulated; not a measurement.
{"formula": "Ti4InC", "space_group": "Cmcm", "property": "magnetic moments under pressure", "method": {"name": "r²SCAN, from cells of slightly less and more volume with the shape and atoms relaxed, at 0 K", "program": "dft", "known_error": "In our tests of r²SCAN on three strongly magnetic metals, the net moment's fall with pressure was within 12% of the measured one in two of them, but three times too small in YFe₂, and in 29 crystals whose d ln m/d ln V was 1 or more, another meta-GGA found no magnetic order in half, and typically differed by a factor of two in the rest."}, "notes": ["The remaining notes are on the crystal's structure and ground state.", "r²SCAN can give a metal moments that are too large, or that the real one lacks, and can choose the wrong order."], "caution": "Some of these results are doubtful; see the notes after them.", "structure": {"cell": {"a": 4.373, "b": 14.56, "c": 5.946}, "sites": [["Ti", "4a", 0, 0, 0], ["Ti", "4c", 0, 0.3947, 0.25], ["Ti", "8f", 0, 0.2006, 0.5029], ["In", "4c", 0, 0.6077, 0.25], ["C", "4c", 0, 0.9002, 0.25]], "relaxed_in": "r²SCAN", "starting_structure": "a calculated one from the Alexandria database"}, "values": {"log_moment_slope_with_log_volume": 2.36, "hydrostatic_bulk_modulus_GPa": 130}, "ground_state": {"method": "r²SCAN", "program": "dft", "energy_above_hull_meV_per_atom": 77, "magnetic_order": "antiferromagnetic"}, "notes_on_the_results": {"notes": ["With 2% less and more volume (steps of 0.02 in ln V), and the shape and atoms relaxed, in the same magnetic order, the pressure changes by +2.69 and −2.49 GPa, which is a bulk modulus of 130 GPa. Each 1% of volume changes a by 0.30%, b by 0.34% and c by 0.36%.", "The integral of the spin density's size, which is 0.35 μB per atom, changes by −4.81% when squeezed and by +4.62% when stretched, so d ln m/d ln V is 2.36.", "In this method a strain lowers the structure's energy, so it is mechanically unstable, and these results are for it with its symmetry kept."]}, "run_times": {"this_property": ["r²SCAN relaxation in a fixed cell, 6 runs (12 atoms, 480 k-points, spin-polarised): from 22 s (2 steps) to 2.0 min (4 steps) on 16 vCPUs, summing to 5.8 min."]}}